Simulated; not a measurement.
{"formula": "LaMgPdSi2", "space_group": "I-4m2", "property": "relaxed structure and formation energy", "method": {"name": "r²SCAN", "program": "dft", "known_error": "On alloys and other crystals with few anions or none in our tests, it missed measured formation enthalpies by 0.05 eV per atom and volumes by 1.5% on average. Its competing phases and elements may have used one too. Put on one zero, their energies agreed within 0.13 meV per atom in nine of ten, but about one magnetic run in fifty ended in another state."}, "notes": ["A learned potential took the relaxation's first steps, and DFT finished it. No distortion of lower symmetry was looked for, except any that an order of spins or orbitals brings, so the crystal may be unstable against one.", "The hull is built from a list of measured and predicted phases of these elements, in the same method. Most of those were relaxed by a learned potential and then loosely by DFT, which in a few left the potential's cell as it was.", "In our tests the cohesive energies of 22 transition metals missed by 0.4 eV per atom on average, and a compound carries its elements' errors in proportion.", "The states at the Fermi level are averaged over about 0.1 eV.", "Our list of phases has no other structure of this formula, so none was compared."], "structure": {"cell": {"a": 4.223, "c": 10.841}, "sites": [["La", "2a", 0, 0, 0], ["Mg", "2c", 0, 0.5, 0.25], ["Pd", "2d", 0, 0.5, 0.75], ["Si", "4e", 0, 0, 0.3902]], "relaxed_in": "r²SCAN", "before_relaxation": {"source": "a calculated one from the Open Quantum Materials Database", "space_group": "I-4m2", "cell": {"a": 4.211, "c": 10.844}, "sites": [["La", "2a", 0, 0, 0], ["Mg", "2c", 0, 0.5, 0.25], ["Pd", "2d", 0, 0.5, 0.75], ["Si", "4e", 0, 0, 0.3906]]}}, "values": {"formation_energy_eV_per_atom": -0.796, "energy_above_hull_meV_per_atom": 0, "cohesive_energy_eV_per_atom": 4.61, "band_gap_eV": 0.0, "states_at_fermi_level_per_eV_per_atom": 0.25, "unenhanced_sommerfeld_coefficient_mJ_per_K2_per_mol_of_atoms": 0.6, "density_g_per_cm3": 5.6, "volume_Å3_per_atom": 19.33, "magnetic_order": "none", "dimensions_of_bonding": 3, "is_polar": false, "nearest_neighbours_Å": {"Si–Si": 2.38, "Mg–Si": 2.6, "Pd–Si": 2.6, "La–Si": 3.21}, "neighbours": {"La": "8 Si at 3.21 Å, 4 Mg at 3.44 Å and 4 Pd at 3.44 Å", "Mg": "4 Si at 2.60 Å, 4 Pd at 2.99 Å and 4 La at 3.44 Å", "Pd": "4 Si at 2.60 Å, 4 Mg at 2.99 Å and 4 La at 3.44 Å", "Si": "1 Si at 2.38 Å, 2 Mg at 2.60 Å, 2 Pd at 2.60 Å and 4 La at 3.21 Å"}, "lowest_mixture_of_other_formulas": [{"formula": "La2PdSi3", "space_group": "P6/mmm", "share_of_atoms": 0.6, "formation_energy_eV_per_atom": -0.984, "structure_is_by_analogy": true}, {"formula": "Mg4Pd4Si3", "space_group": "C2/c", "share_of_atoms": 0.22, "formation_energy_eV_per_atom": -0.617, "structure_is_by_analogy": true}, {"formula": "Mg2Si", "space_group": "Fm-3m", "share_of_atoms": 0.12, "formation_energy_eV_per_atom": -0.204, "structure_is_from": "the Materials Project"}, {"formula": "Mg2Pd", "space_group": "Fd-3m", "share_of_atoms": 0.06, "formation_energy_eV_per_atom": -0.528, "structure_is_from": "the Materials Project"}], "energy_above_that_mixture_meV_per_atom": -14}, "notes_on_the_results": {"notes": ["The formation energy is relative to double hcp La, hcp Mg, fcc Pd (ferromagnetic in r²SCAN, unlike the real metal; the moments lower that metal by about 10 meV per Pd atom) and diamond Si.", "The relaxed crystal is itself among the listed phases, one from OQMD.", "No lower state came from starting with parallel spins."]}, "run_times": {"relaxation_and_ground_state": ["The learned potential PET-MAD, first guess at the structure, which DFT may not use (5 atoms): 11 s on 4 vCPUs (AMD EPYC).", "r²SCAN single point, 5 runs (5 atoms): from 9 s (400 k-points, light settings) to 15 s (864 k-points) on 4 vCPUs (AMD EPYC), summing to 56 s.", "r²SCAN relaxation (5 atoms, 400 k-points, 6 steps): 17 s on 4 vCPUs (AMD EPYC).", "r²SCAN single point with band energies (5 atoms, 512 k-points, bands at 187 k-points): 20 s on 4 vCPUs (AMD EPYC).", "Together these used 6.9 vCPU-minutes."]}}